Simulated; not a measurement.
{"formula": "LuGaO3", "space_group": "P6_3cm", "property": "quasiparticle band gap", "method": {"name": "G₀W₀ from r²SCAN with the DFT code's correction for the incomplete basis and the self-energy's off-diagonal terms, without phonons or spin–orbit coupling, but for the values that name the coupling", "program": "The DFT code, with the basis correction and the off-diagonal terms from", "known_error": "In our tests on 3 compounds of Lu, G₀W₀ from r²SCAN with the basis correction and the self-energy's diagonal alone was 0.5 eV (8%) wider than the one measured band gap, of 5.79 eV. It lay from 0 to 0.12 eV below the 2 measured optical gaps, which excitons can lower, and differed from them by 4% in the median. Spin–orbit coupling was included in 2 of those tests. This record also has the off-diagonal terms, which usually narrow the gaps of Lu's oxides. With them and with spin–orbit coupling, in one compound of Lu, G₀W₀ from r²SCAN was 0.1 eV (1%) wider than the one measured band gap, of 5.79 eV."}, "notes": ["For the gap with spin–orbit coupling, each band edge is moved as the coupling moves it in r²SCAN.", "r²SCAN puts lutetium's filled 4f level too high, so the change that the coupling makes there may be far too large.", "Excitons absorb light below this gap: by some tens of meV in a covalent semiconductor, by up to several tenths of an eV in an oxide, and by 1 to 4 eV where molecular ions or separate groups, such as NO₂⁻ or VO₄³⁻, hold them."], "caution": "Some of these results are doubtful; see the notes after them.", "structure": {"cell": {"a": 5.933, "c": 11.615}, "sites": [["Lu", "2a", 0, 0, 0], ["Lu", "4b", "1/3", "2/3", 0.0426], ["Ga", "6c", 0.3342, 0, 0.2751], ["O", "2a", 0, 0, 0.2988], ["O", "4b", "1/3", "2/3", 0.2552], ["O", "6c", 0.3048, 0, 0.112], ["O", "6c", 0.3615, 0, 0.4369]], "relaxed_in": "r²SCAN", "starting_structure": "a calculated one from the Materials Project"}, "values": {"band_gap_eV": 5.32, "gap_type": "direct, or nearly so", "valence_top_at": "Γ", "conduction_bottom_at": "Γ", "least_direct_gap_eV": 5.32, "numerical_error_eV": 0.25, "quasiparticle_weight_at_valence_top": 0.78, "quasiparticle_weight_at_conduction_bottom": 0.84, "gap_between_the_same_states_in_r²SCAN_eV": 3.35, "gap_between_the_same_states_with_bare_exchange_eV": 14.5, "band_gap_with_spin_orbit_eV": 5.09, "gap_type_with_spin_orbit": "direct", "least_direct_gap_with_spin_orbit_eV": 5.09}, "ground_state": {"method": "r²SCAN", "program": "dft", "energy_above_hull_meV_per_atom": 12, "band_gap_eV": 3.35, "magnetic_order": "none"}, "notes_on_the_results": {"notes": ["Other k-points, in another valley or along a flat band, lie so near an edge in energy that whether the gap is direct is too close to tell. Taken at face value, the valence band is 0.01 eV lower at M than at Γ.", "On 24 k-points, with the screening and the empty bands cut off at 100 eV, G₀W₀'s gap is an unconverged 5.31 eV between the two states that form the edges with the basis correction, but before the bands mix. Extrapolating the mesh, from 4 and 24 points, changes that by 0.00 eV. The DFT code's own correction for the incomplete basis, taken from two further runs on that finer mesh, one without it and one with it and with the program's own choice of bands and screening cutoff, changes it by +0.37 eV. The self-energy's off-diagonal terms, which let the bands mix, are from one more run on that mesh, and change the gap by −0.36 eV. The numerical error is about ±0.25 eV, mostly from the basis. The basis's share of that error isn't measured for this crystal, but is taken as 40% of the correction, and at least 0.25 eV. That of the mixing isn't estimated, and is left out.", "Where r²SCAN mixes Lu's filled 4f levels into the valence top, the off-diagonal terms can undo part of that and raise the top, though no second code has checked by how much.", "The weights Z, the gaps between the same states and any remark on the bands' order are for the states before they mix.", "The compact f levels of Lu converge very slowly with the basis in GW, so where they form a band edge, the gap rests on the DFT code's correction for that basis, and may be off by a few tenths of an eV. Its accuracy isn't established for Lu, where the error may be larger.", "The quasiparticle equation is linearised, but for the off-diagonal terms' effect, which is the difference between its roots with and without them. The weights Z are from the runs without the basis correction.", "The DFT code gives the quasiparticle levels and their correction for the basis, and our own scripts extrapolate them in k-points and interpolate them onto a denser mesh of k-points."]}, "run_times": {"this_property": ["G₀W₀@r²SCAN quasiparticle energies with their ground state (30 atoms, 4 k-points, 972 bands, 100 eV screening cutoff): 39 s on 4 vCPUs (Intel Xeon).", "G₀W₀@r²SCAN quasiparticle energies with their ground state (30 atoms, 24 k-points, 972 bands, 100 eV screening cutoff): 5.3 min on 16 vCPUs (AMD EPYC).", "r²SCAN single point with band energies (30 atoms, 32 k-points, bands at 4 k-points): 21 s on 4 vCPUs (Intel Xeon 6975P-C).", "G₀W₀@r²SCAN quasiparticle energies without the basis correction, with their ground state (30 atoms, 24 k-points, 972 bands, 100 eV screening cutoff): 5.8 min on 4 vCPUs (Intel Xeon).", "G₀W₀@r²SCAN quasiparticle energies with the basis correction, with their ground state (30 atoms, 24 k-points, 716 bands, 100 eV screening cutoff): 8.3 min on 4 vCPUs (Intel Xeon).", "G₀W₀@r²SCAN quasiparticle energies with the basis correction and off-diagonal terms, with their ground state (30 atoms, 24 k-points, 716 bands, 100 eV screening cutoff): 17 min on 4 vCPUs (Intel Xeon).", "r²SCAN+SOC single point with band energies (30 atoms, 32 k-points, with a search for the band edges over many further k-points): 45 s on 16 vCPUs (AMD EPYC).", "Together these used 3.8 vCPU-hours."]}}